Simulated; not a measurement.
{"formula": "TiPt2Cu2", "space_group": "C2/m", "property": "optical response and colour of a metal", "method": {"name": "r²SCAN", "program": "dft", "known_error": "In our tests on 21 metals, its reflectance near 633 nm missed the measured one by 4 percentage points in the median, but by 19 to 28 in copper, TiN and AuAl₂, and in an earlier test by 38 in VN."}, "notes": ["The spectrum is that of independent particles, without local fields or spin–orbit coupling. The free electrons' damping isn't calculated, but taken as 0.1 eV. The transitions between bands are smeared by 0.1 eV, and their lifetimes, which would smooth peaks and dips, are left out.", "A reflectance is a flat surface's at normal incidence, and the colour is that of its mirror reflection in daylight. They and ε are means over polarisations. The film is free-standing and has that mean ε, and the sunlight is AM1.5G. The sphere is far smaller than the wavelength, and a value for a range is a mean over photon energy. The dip is the lowest clear local minimum from 390 to 750 nm, and its place is only rough.", "r²SCAN puts the filled d bands of Cu too high, so any transitions from them begin too low, in a true metal by some tenths of an eV.", "The lowest plasmon is taken as the first energy at which ε₁ rises through zero with an ε₂ under 2, or under 5 if that zero is sharp. The strongest peak of energy loss can lie far higher. Over 8 eV ε₁ often grazes zero, so the plasmon can be many eV wide, and another zero could have counted. Its energy hasn't been tested against measurement."], "values": {"unscreened_plasma_energy_of_free_electrons_eV": 4.63, "least_unscreened_plasma_energy_over_polarisations_eV": 3.88, "polarisation_of_plasmon_and_onset": "in the direction in which the crystal conducts best", "lowest_plasmon_eV": 21.96, "interband_onset_eV": null, "reflectance_percent": {"450 nm": 55, "550 nm": 57, "633 nm": 57, "650 nm": 57}, "permittivity_at_633_nm": {"ε1": 4.9, "ε2": 29}, "dip_in_reflectance": {"wavelength_nm": 430, "reflectance_percent": 54}, "interband_ε2": {"0.5 eV": 25, "0.75 eV": 19, "1 eV": 23, "1.25 eV": 25, "1.5 eV": 30, "2 eV": 28, "3 eV": 22, "5 eV": 7.3}, "colour_CIELAB": {"L*": 80, "a*": -2, "b*": 2, "C*": 2}, "sunlight_absorbed_by_an_opaque_piece_percent": 42, "daylight_through_a_10_nm_film_percent": 16, "width_of_hyperbolic_range_eV": 0.0, "absorption_of_a_small_sphere_in_water_um2_per_um3": {"400 to 700 nm": 10, "700 to 1350 nm": 3.8}, "mean_interband_ε2_from_800_to_2500_nm": 24}, "structure": {"cell": {"a": 8.434, "b": 3.778, "c": 5.93, "beta": 133.02}, "sites": [["Ti", "2a", 0, 0, 0], ["Pt", "4i", 0.4091, 0, 0.2013], ["Cu", "4i", 0.1945, 0, 0.5903]], "relaxed_in": "r²SCAN", "starting_structure": "a calculated one from the Alexandria database"}, "ground_state": {"method": "r²SCAN", "program": "dft", "energy_above_hull_meV_per_atom": 92, "magnetic_order": "none"}, "notes_on_the_results": {"notes": ["The free electrons' plasma energy is 4.63 eV (5.1 nearly perpendicular to the ab plane, 4.8 along b and 3.9 at 6° from a). The plasmon is given for light polarised in the direction in which the crystal conducts best. That polarisation's ε₁ first rises through zero at 1.15 eV, but with an ε₂ of 28 that is too damped to count as a plasmon. The lowest zero that is sharp, or has little loss, is the plasmon at 21.96 eV.", "Up to 8 eV, the mean ε₂ of the transitions between bands has a local peak of 33 at 1.6 eV. For light polarised in the direction in which the crystal conducts best, the ε₂ of the transitions between bands is already over 1 at 0.3 eV, the lowest energy that is looked at, so no onset is given. A clear window, in which it stays under 1 just above the plasmon, is looked for only where the plasmon lies under 5 eV.", "At 633 nm, by axis, ε is −0.21 + 32i nearly perpendicular to the ab plane, 6.8 + 33i along b and 8.2 + 23i at 4° from a. Depending on the polarisation, the reflectance runs from 52 to 61%, a contrast of 10 points by the unrounded values.", "The absorption of a small sphere of it in water has no strong, clear peak between 0.5 and 5 eV, but rises to 74 μm² per μm³ by 5 eV. The sphere's plasmon needs ε₁ near −3.5 and a small ε₂.", "From 1.96 eV to 3.23 eV, ε₁ is negative for one polarisation and positive for another, and that is the widest of several such stretches. But to count as hyperbolic it has to be larger in size than ε₂ in both, and no such range is 0.05 eV wide. Within that stretch it comes nearest at 2.47 eV, where ε is −6.6 + 25i nearly perpendicular to the ab plane and 7.6 + 29i at 4° from a."]}, "run_times": {"this_property": ["r²SCAN single point with independent-particle optics (5 atoms, 864 k-points, 432-point k-mesh for the optics, 82 bands, k·p interpolation between the k-points): 3.5 min on 4 vCPUs (Intel Xeon)."]}}